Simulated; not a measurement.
{"formula": "Zr3Ni4Ge2Si2", "space_group": "Immm", "property": "electric field gradients and quadrupole couplings", "method": {"name": "r²SCAN", "program": "our DFT code", "known_error": "In our tests on 74 crystals, 83 quadrupole couplings of various elements lay typically 10% from the measured ones, and within 25% four times in five, though small ones can be far off."}, "notes": ["The gradients are for atoms at rest. Vzz is the tensor's principal value of largest size. A coupling is the size of eQVzz/h, for the isotope's tabulated quadrupole moment Q (Stone, IAEA, INDC(NDS)-0833, 2021). A site's number counts its element's sites in the structure's order.", "The gradient at Ni is less sure than the known error says. In our repeats of gradients over 0.3 × 10²¹ V/m² that passed our other checks, our DFT code's and VASP's sizes differed by over a quarter at 17 of 48 sites of Ni and 12 of 44 of Ir, against 4% of all others.", "At Zr1, Zr2, Ni and Si, a coarser mesh of k-points may change the gradient by up to a quarter, or by 0.04 × 10²¹ V/m² where it is small."], "values": {"sites": {"Zr1": {"Vzz_1e21_V_per_m2": 0.94, "asymmetry": 0.02, "isotope": "91Zr", "quadrupole_coupling_size_MHz": 4.0, "highest_NQR_line_MHz": 1.2}, "Zr2": {"Vzz_1e21_V_per_m2": -4.62, "asymmetry": 0.7, "isotope": "91Zr", "quadrupole_coupling_size_MHz": 19.7, "highest_NQR_line_MHz": 5.47}, "Ni": {"Vzz_1e21_V_per_m2": 1.56, "asymmetry": 0.36, "isotope": "61Ni", "quadrupole_coupling_size_MHz": 6.12, "highest_NQR_line_MHz": 3.13}, "Ge": {"Vzz_1e21_V_per_m2": 7.59, "asymmetry": 0.14, "Vzz_axis": "along b (towards a neighbouring Ge)", "isotope": "73Ge", "quadrupole_coupling_size_MHz": 36.0, "highest_NQR_line_MHz": 5.98}, "Si": {"Vzz_1e21_V_per_m2": -1.87, "asymmetry": 0.57}}}, "structure": {"cell": {"a": 3.874, "b": 6.43, "c": 12.827}, "sites": [["Zr", "2a", 0, 0, 0], ["Zr", "4j", 0.5, 0, 0.3712], ["Ni", "8l", 0, 0.3017, 0.3187], ["Ge", "4h", 0, 0.2, 0.5], ["Si", "4i", 0, 0, 0.2134]], "relaxed_in": "r²SCAN", "starting_structure": "a calculated one from the Open Quantum Materials Database"}, "ground_state": {"method": "r²SCAN", "program": "our DFT code", "energy_above_hull_meV_per_atom": 0, "magnetic_order": "none"}, "notes_on_the_results": {"notes": ["By Löwdin's projections, Ge's p orbital along the axis of Vzz holds 0.95 electrons, and the two across it 1.13 each on average. These counts move charge from anions to cations, so they compare only between sites with like neighbours, and to about 0.03 electron. In our tests an imbalance of under 0.2 electron followed the gradient poorly."]}, "run_times": {"this_property": ["Our DFT code, r²SCAN single point with electric field gradients, 2 runs (11 atoms): 9 s (648 k-points) and 17 s (1,280 k-points) on 16 vCPUs (AMD EPYC).", "Our DFT code, r²SCAN single point (11 atoms, 648 k-points): 16 s on 16 vCPUs (AMD EPYC).", "Together these used 11 vCPU-minutes."]}}